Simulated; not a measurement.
{"formula": "Ba2NbOS3", "space_group": "Immm", "property": "magnetic moments under pressure", "method": {"name": "r²SCAN, from cells of slightly less and more volume with the shape and atoms relaxed, at 0 K", "program": "dft", "known_error": "In our tests of r²SCAN on three strongly magnetic metals, the net moment's fall with pressure was within 12% of the measured one in two of them, but three times too small in YFe₂, and in 29 crystals whose d ln m/d ln V was 1 or more, another meta-GGA found no magnetic order in half, and typically differed by a factor of two in the rest."}, "caution": "The crystal's structure or ground state is in some doubt; see the notes after the results.", "values": {"log_moment_slope_with_log_volume": 2.98, "hydrostatic_bulk_modulus_GPa": 72.2}, "structure": {"cell": {"a": 4.045, "b": 4.954, "c": 16.284}, "sites": [["Ba", "4i", 0, 0, 0.3537], ["Nb", "2a", 0, 0, 0], ["O", "2b", 0, 0.5, 0.5], ["S", "2d", 0.5, 0, 0.5], ["S", "4i", 0, 0, 0.1588]], "relaxed_in": "r²SCAN", "starting_structure": "a calculated one from the Alexandria database"}, "ground_state": {"method": "r²SCAN", "program": "dft", "energy_above_hull_meV_per_atom": 56, "magnetic_order": "antiferromagnetic"}, "notes_on_the_results": {"notes": ["With 2% less and more volume (steps of 0.02 in ln V), and the shape and atoms relaxed, in the same magnetic order, the pressure changes by +1.51 and −1.37 GPa, which is a bulk modulus of 72.2 GPa. Each 1% of volume changes a by 0.21%, b by 0.34% and c by 0.45%.", "The integral of the spin density's size, which is 0.11 μB per atom, changes by −6.35% when squeezed and by +5.55% when stretched, so d ln m/d ln V is 2.98.", "The remaining notes are on the crystal's structure and ground state.", "Only some starts reach its moments, and DFT often gives such a metal moments that the real one lacks, so this one's may not be real."]}, "run_times": {"this_property": ["r²SCAN relaxation in a fixed cell, 7 runs (14 atoms, 288 k-points, spin-polarised): from 37 s (2 steps) to 65 s (4 steps) on 16 vCPUs (Intel Xeon), summing to 5.2 min."]}}